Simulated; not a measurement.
{"formula": "Sn5Sb4Te", "space_group": "Immm", "property": "Mössbauer parameters", "of": {"nucleus": "121Sb"}, "method": {"name": "r²SCAN+rVV10", "program": "dft", "known_error": "In our tests its isomer shifts missed 16 measured ones by 0.5 mm/s on average, and its quadrupole couplings missed 83 measured ones of various elements, three of them Sb's, by 10% in the median."}, "notes": ["The parameters are for atoms at rest. Velocities are for the γ ray of 37.13 keV. The coupling is eQVzz, for the ground level's tabulated quadrupole moment Q of −543 mb (Stone, IAEA, INDC(NDS)-0833, 2021). A site's number counts its element's sites in the structure's order.", "The isomer shift is against InSb, from the density at the nucleus by a straight line that is fitted to the measured shifts of 16 sites. In our tests that line put InSb itself at +0.47 mm/s, and not at zero. How well it ranks similar crystals hasn't been tested.", "Spin–orbit coupling is left out, which can move the gradients at and beside Sn, Sb and Te. In our tests it moved some heavy elements' by next to nothing, and Bi's in Bi₂Se₃ by over half.", "Where the asymmetry is near 1, the signs and Vzz's axis say little."], "caution": "Some of these results are doubtful; see the notes after them.", "values": {"sites": {"Sb1": {"isomer_shift_mm_per_s": -1.26, "quadrupole_coupling_mm_per_s": -0.28}, "Sb2": {"isomer_shift_mm_per_s": -1.19, "quadrupole_coupling_mm_per_s": 1.28, "Vzz_1e21_V_per_m2": -2.93, "asymmetry": 0.82, "Vzz_axis": "along a"}}, "mean_isomer_shift_mm_per_s": -1.23}, "structure": {"cell": {"a": 4.31, "b": 6.112, "c": 21.938}, "sites": [["Sn", "2a", 0, 0, 0], ["Sn", "4i", 0, 0, 0.1979], ["Sn", "4i", 0, 0, 0.3948], ["Sb", "4j", 0.5, 0, 0.0986], ["Sb", "4j", 0.5, 0, 0.2978], ["Te", "2d", 0.5, 0, 0.5]], "relaxed_in": "r²SCAN+rVV10", "starting_structure": "a calculated one from the Alexandria database"}, "ground_state": {"method": "r²SCAN+rVV10", "program": "dft", "energy_above_hull_meV_per_atom": 18, "magnetic_order": "none"}, "notes_on_the_results": {"notes": ["At Sb1, a coarser mesh of k-points changes the quadrupole coupling by 0.25 mm/s.", "So its gradient, in 10²¹ V/m², isn't given as a value: Vzz = +0.65 along c and η = 0.33.", "At Sb2, a coarser mesh of k-points changes the quadrupole coupling by 0.11 mm/s.", "By Löwdin's projections, Sb1's valence shell holds 1.66 s and 3.36 p electrons, of which the p orbital along the axis of Vzz holds 1.11 electrons, and the two across it 1.12 each on average; Sb2's valence shell holds 1.66 s and 3.36 p electrons, of which the p orbital along the axis of Vzz holds 1.14 electrons, and the two across it 1.11 each on average. These counts move charge from anions to cations, so they compare only between sites with like neighbours, and to about 0.03 electron. In our tests an imbalance of under 0.2 electron followed the gradient poorly. In a few test crystals an s electron was worth about −19 mm/s of shift, and a p electron +1."]}, "run_times": {"this_property": ["r²SCAN+rVV10 single point with electric field gradients, 2 runs (10 atoms): 18 s (675 k-points) and 29 s (1,620 k-points) on 16 vCPUs (AMD EPYC).", "r²SCAN+rVV10 single point (10 atoms, 336 k-points): 17 s on 16 vCPUs (AMD EPYC).", "Together these used 17 vCPU-minutes."]}}